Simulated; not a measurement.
{"formula": "BiFe2ScO6", "space_group": "R3", "property": "electronic permittivity and Born charges", "method": {"name": "HSE06 perturbation theory, with the ions held, on the structure from r²SCAN+U (U = 2.5 eV on Fe), in its magnetic order", "program": "dft", "known_error": "In our tests of HSE06 on 15 magnetic insulators, beside four in which it gave no value or didn't finish, the electronic permittivity was typically 6% from the measured one, and no crystal's mean error was much over 10%, except in two compounds of Eu, whose values were 20 and 51% too high."}, "notes": ["The indices and the reflectance, at normal incidence, hold well below the gap and above the vibrations, and the polarisability is by Clausius and Mossotti's relation. A single permittivity is a mean over directions, and the single index and the reflectance follow from the mean electronic permittivity. The principal indices are listed lowest first, and the birefringence is their spread.", "Tensors have x along a and y in the plane of a and b, and a Born tensor is that of the atom at its site's listed position, with a row for each direction of the field. An element's sites are numbered in the structure's order.", "The structure's stability wasn't tested in HSE06.", "The values leave out spin–orbit coupling.", "The remaining notes are on the crystal's structure and ground state.", "In our tests on oxides, the gap in r²SCAN with a U missed measured ones by 0.5 eV on average, and was about as often too wide as too narrow.", "r²SCAN+U can choose the wrong magnetic order, or give one to a crystal that really has none."], "values": {"electronic_permittivity": 5.82, "refractive_index": 2.41, "principal_refractive_indices": [2.345, 2.444, 2.444], "birefringence": 0.099, "reflectance_below_the_gap": 0.171, "electronic_polarisability_Å3_per_formula_unit": 17.2, "electronic_permittivity_tensor": [[5.97, 0, 0], [0, 5.97, 0], [0, 0, 5.5]], "born_charges_e": [{"site": "Bi", "mean": 4.86, "tensor": [[5.24, 0.07, 0], [-0.07, 5.24, 0], [0, 0, 4.09]]}, {"site": "Fe1", "mean": 3.92, "tensor": [[3.98, -0.05, 0], [0.05, 3.98, 0], [0, 0, 3.79]]}, {"site": "Fe2", "mean": 3.96, "tensor": [[4.15, -0.2, 0], [0.2, 4.15, 0], [0, 0, 3.57]]}, {"site": "Sc", "mean": 3.93, "tensor": [[3.98, 0.2, 0], [-0.2, 3.98, 0], [0, 0, 3.83]]}, {"site": "O1", "mean": -2.77, "tensor": [[-3.08, 0.29, 0.21], [0.18, -2.48, 0.64], [0.13, 0.76, -2.75]]}, {"site": "O2", "mean": -2.78, "tensor": [[-2.98, -0.09, 0.53], [0.04, -3.03, -0.57], [0.67, -0.49, -2.34]]}]}, "structure": {"cell": {"a": 5.388, "c": 13.927}, "sites": [["Bi", "3a", 0, 0, 0], ["Fe", "3a", 0, 0, 0.2227], ["Fe", "3a", 0, 0, 0.7259], ["Sc", "3a", 0, 0, 0.5132], ["O", "9b", 0.0439, 0.6947, 0.7911], ["O", "9b", 0.0958, 0.3546, 0.2891]], "relaxed_in": "r²SCAN+U (U = 2.5 eV on Fe)", "starting_structure": "a calculated one from the Alexandria database"}, "ground_state": {"method": "r²SCAN+U", "program": "dft", "energy_above_hull_meV_per_atom": 56, "magnetic_order": "ferrimagnetic"}, "notes_on_the_results": {"notes": ["The remaining notes are on the crystal's structure and ground state.", "Its opposed Fe moments are equal, as in an antiferromagnet, and it counts as ferrimagnetic only because no symmetry relates their sites."]}, "run_times": {"this_property": ["HSE06 single point (10 atoms, 50 k-points, spin-polarised): 16 s on 16 vCPUs (AMD EPYC).", "HSE06 DFPT permittivity and Born charges with their ground state (10 atoms, 50 k-points, further k-points of its own for the field's response, spin-polarised): 5.5 min on 16 vCPUs (Intel Xeon).", "Together these used 92 vCPU-minutes."]}}